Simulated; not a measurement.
{"formula": "KAgInF6", "space_group": "C2", "property": "band gap", "method": {"name": "HSE06, without phonons or spin–orbit coupling", "program": "dft", "known_error": "We have no test on such magnets, and in our tests on 44 magnetic insulators of 3d metals HSE06 missed the measured gap by 0.7 eV on average."}, "notes": ["The least direct gap is taken within one spin.", "HSE06 with spin–orbit coupling isn't set up here for magnets.", "Spin–orbit coupling, which is left out, may change this gap.", "Coordinates of k are in the reciprocal axes of the conventional cell.", "The remaining notes are on the crystal's structure and ground state.", "r²SCAN can choose the wrong magnetic order, or give one to a crystal that really has none."], "caution": "The crystal's structure or ground state is in some doubt; see the notes after the results.", "values": {"band_gap_eV": 2.84, "gap_type": "indirect", "valence_top_at": "zone-boundary point k = (0, 0, 0.5)", "conduction_bottom_at": "zone-boundary point k = (0, 1, 0.5)", "least_direct_gap_eV": 2.88, "least_direct_gap_at": "zone-boundary point k = (0, 1, 0.5)", "band_gap_with_spin_orbit_eV": null, "sizes_of_the_largest_moments_within_atomic_spheres_μB": {"Ag": 0.64}}, "structure": {"cell": {"a": 5.968, "b": 9.702, "c": 5.511, "beta": 92.08}, "sites": [["K", "2a", 0, 0, 0], ["Ag", "2b", 0, 0.6733, 0.5], ["In", "2b", 0, 0.3339, 0.5], ["F", "4c", 0.1353, 0.5033, 0.6985], ["F", "4c", 0.1549, 0.1986, 0.7322], ["F", "4c", 0.1949, 0.8268, 0.6867]], "relaxed_in": "r²SCAN", "starting_structure": "a calculated one from the Alexandria database"}, "ground_state": {"method": "r²SCAN", "program": "dft", "energy_above_hull_meV_per_atom": 52, "band_gap_eV": 1.02, "magnetic_order": "ferromagnetic", "kind_of_order_is_decided_in_this_method": false}, "notes_on_the_results": {"notes": ["Both edges belong to the minority spin.", "The remaining notes are on the crystal's structure and ground state.", "The magnetic order is undecided, since the lowest states are too close to rank with confidence."]}, "run_times": {"this_property": ["HSE06 single point with band energies (9 atoms, 60 k-points, bands at 4 k-points, spin-polarised): 63 s on 16 vCPUs (Intel Xeon)."]}}